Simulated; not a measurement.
{"reaction": "GeMe3(OEt) → GeHMe3 + MeCHO", "what": "β-Hydride elimination from OEt in ethoxytrimethylgermane, in the gas", "ligands": {"Me": "methyl", "OEt": "ethoxo"}, "about": "Each species is calculated as one uncharged molecule in vacuum, in its lowest form found, whatever its form in a real solid, liquid or vapour. Molecules are chosen to fill series, and some have never been made.", "series": ["β-Hydride elimination from OEt in MMe3(OEt), in the gas", "β-Hydride elimination from X in GeMe3X, in the gas", "β-Hydride elimination from OEt in Ge(OEt)Z3, in the gas"], "method": {"program": "The DFT code, in Gaussian basis sets, with all electrons and scalar relativity (X2C).", "structures": "Shapes, conformers and spins were searched with the learned potential OrbMol-v2. The lowest few of each spin were then relaxed in PBE0-D3(BJ), which also gave the harmonic vibrations. That used x2c-TZVPPall on C and H, and the energies' basis on other atoms.", "energies": "Single points on those structures, each with a search for lower electronic states, in x2c-TZVPPall (quadruple zeta from K on) with added diffuse functions, and with no counterpoise correction. Open shells are unrestricted, and so is a singlet where that lowers it. Each species has the spin that is lowest in ωB97M-V, which is the main method. ωB97M(2) is a double hybrid.", "CCSD(T)": "On restricted Hartree–Fock orbitals, in x2c-TZVPPall, plus MP2's change on going to x2c-QZVPPall with added diffuse functions. Hf to Hg instead have cc-pwCVTZ-PP and cc-pwCVQZ-PP, with core potentials. The valence is correlated, with any shells just under it, and the rest is frozen. It isn't extrapolated to a complete basis.", "thermal_terms": "An ideal gas at 1 bar, of rigid rotors with PBE0-D3(BJ)'s unscaled harmonic vibrations. The entropy of modes under about 100 cm⁻¹ is damped by Grimme's formula. Only one conformer counts, so entropies and free energies of floppy molecules are rough. All the methods share these terms, and the spin–orbit shift.", "charges_and_bond_orders": "Intrinsic charges and spin populations come from the DFT code's own form of intrinsic atomic orbitals, and bond orders are Wiberg–Mayer indices in similar orbitals.", "spin_orbit_coupling": "Only degenerate radicals' first-order lowering is counted, from their PBE0 orbitals, or for a free atom from the DFT code's built-in PBE atom."}, "check_against_measurements": "This kind of step is unchecked, as the check had no such case. On 16 measured enthalpies of reductive elimination (of H2, CH4, SiH4 or a halogen, mostly from groups 13 and 14), ωB97M-V is off by a mean of 11 kJ/mol (3.7%), and passes the marks that were set beforehand.", "check_of_the_search": "Of 139 random reactions that were searched again, with 2.5 times the effort and other random starts, 0 of 263 species and 2 of 32 saddles came out over 4 kJ/mol lower. The largest fall in a barrier was 41 kJ/mol (13%). The reaction enthalpies moved by a mean of 0.1 kJ/mol (0.04%). That leaves out 1 whose repeat hadn't ended.", "products_less_reactants": {"enthalpy_at_298_K_kJ_per_mol": {"ωB97M-V": 104.2, "PBE0-D3(BJ)": 107.4, "r²SCAN-D4": 105.7, "ωB97M(2)": 105.6, "CCSD(T)": 106.2}, "agreement": "The 5 values agree on its sign. They span 3 kJ/mol, or 3% of ωB97M-V's.", "its_parts_kJ_per_mol": {"ωB97M-V electronic energy": 121.4, "spin–orbit shift": 0.0, "PBE0-D3(BJ) zero-point energy": -18.1, "heating to 298 K": 0.9}, "PBE0-D3(BJ)_entropy_at_298_K_J_per_mol_K": 161, "ωB97M-V_Gibbs_energy_at_1_bar_kJ_per_mol": {"298 K": 56, "500 K": 21, "700 K": -14}, "D3(BJ)_dispersion's_part_of_PBE0's_value_kJ_per_mol": 10.1}, "barrier": {"path": "One step, in the reactant's spin, in which a hydrogen moves from the ligand's β carbon to the centre, through a four-membered ring. No other mechanism was searched, and one may be faster.", "search": "It's the lowest found in 16 tries with the learned potential OrbMol-v2, refined in PBE0-D3(BJ). Only the potential's own saddle, which lies close by, was followed downhill to both sides.", "check_against_measurements": "This reaction counts as unchecked, as the check had too few cases like it. A check on 9 measured activation energies (of β-hydride elimination from alkyls of B, Al and Ga, and of the decay of SiH4, Si2H6 and GeH4) missed its marks, as only 5 gave a saddle in PBE0. With ωB97M-V added for such saddles, 9 of the same cases give one, and ωB97M-V is off by a mean of 10 kJ/mol (6.3%), and most on Si2H6, whose saddle lies under its products. Its changes between like molecules are 83% off, and too few are clear for a verdict.", "from_the_separate_reactants_to_the_saddle_without_tunnelling": {"enthalpy_at_298_K_kJ_per_mol": {"ωB97M-V": 254.9, "PBE0-D3(BJ)": 245.0, "r²SCAN-D4": 238.6, "ωB97M(2)": 260.1, "CCSD(T)": 262.0}, "agreement": "The 5 values agree on its sign. They span 23 kJ/mol, or 9% of ωB97M-V's.", "its_parts_kJ_per_mol": {"ωB97M-V electronic energy": 269.8, "spin–orbit shift": 0.0, "PBE0-D3(BJ) zero-point energy": -13.3, "heating to 298 K": -1.6}, "PBE0-D3(BJ)_entropy_at_298_K_J_per_mol_K": -8, "ωB97M-V_Gibbs_energy_at_1_bar_kJ_per_mol": {"298 K": 257, "500 K": 258, "700 K": 258}, "D3(BJ)_dispersion's_part_of_PBE0's_value_kJ_per_mol": -2.7}, "saddle_in_PBE0-D3(BJ)": {"imaginary_wavenumber_cm⁻¹": 513, "breaking": [{"bond": "C–H", "length_Å": 1.313, "order": 0.52}, {"bond": "Ge–O", "length_Å": 2.292, "order": 0.16}], "forming": [{"bond": "Ge–H", "length_Å": 1.752, "order": 0.31}], "moving_hydrogen's_intrinsic_charge_e": -0.02, "centre's_intrinsic_charge_e": 1.18, "atoms_Å": "Ge 0.000 0.000 0.000; C -0.890 -1.072 1.332; H -1.117 -2.054 0.913; H -0.226 -1.195 2.187; H -1.793 -0.569 1.666; C 1.122 -1.188 -1.116; H 1.743 -1.835 -0.497; H 1.762 -0.606 -1.780; H 0.467 -1.815 -1.729; C -0.903 1.228 -1.184; H -1.806 1.596 -0.705; H -0.245 2.075 -1.378; H -1.130 0.733 -2.129; C 1.932 1.481 2.622; C 1.056 1.667 1.400; O -0.233 1.662 1.560; H 1.788 2.363 3.251; H 1.612 0.609 3.192; H 2.990 1.396 2.368; H 1.485 2.431 0.715; H 1.475 0.645 0.691"}}, "rates": {"method": "Transition-state theory for this one path, with no tunnelling or recrossing. It's capped where the step or its reverse would outrun the collisions of hard spheres 5 Å across. It's the forward rate alone, in the high-pressure limit, so a small molecule at a reactor's pressure can be far slower, and a surface far faster. The rates aren't checked against measurements, and an error of 10 kJ/mol changes one 8-fold at 300 °C. The methods share their entropies, whose error can be tenfold too, and isn't in the spread.", "200 °C": {"log10_of_the_rate_per_s": {"ωB97M-V": -15.5, "PBE0-D3(BJ)": -14.4, "r²SCAN-D4": -13.7, "ωB97M(2)": -16.0, "CCSD(T)": -16.3}, "spread_across_methods_in_powers_of_ten": 2.6, "in_ωB97M-V": {"set_by": "the saddle", "ΔH_kJ_per_mol": 254, "log10_of_the_prefactor_of_exp(−ΔH/RT)_per_s": 12.6}}, "300 °C": {"log10_of_the_rate_per_s": {"ωB97M-V": -10.4, "PBE0-D3(BJ)": -9.5, "r²SCAN-D4": -9.0, "ωB97M(2)": -10.9, "CCSD(T)": -11.1}, "spread_across_methods_in_powers_of_ten": 2.1, "in_ωB97M-V": {"set_by": "the saddle", "ΔH_kJ_per_mol": 254, "log10_of_the_prefactor_of_exp(−ΔH/RT)_per_s": 12.7}}, "400 °C": {"log10_of_the_rate_per_s": {"ωB97M-V": -6.9, "PBE0-D3(BJ)": -6.1, "r²SCAN-D4": -5.6, "ωB97M(2)": -7.3, "CCSD(T)": -7.4}, "spread_across_methods_in_powers_of_ten": 1.8, "in_ωB97M-V": {"set_by": "the saddle", "ΔH_kJ_per_mol": 254, "log10_of_the_prefactor_of_exp(−ΔH/RT)_per_s": 12.8}}}, "species": [{"species": "GeMe3(OEt)", "name": "ethoxytrimethylgermane", "formula": "C5H14GeO", "spin": "singlet", "starts_relaxed": {"by the learned potential": 32, "by DFT, until clearly higher": 3}, "in_PBE0-D3(BJ)": {"bonds_to_the_centre": [{"ligand": "Me", "count": 2, "distances_Å": {"Ge–C": 1.946}, "bond_order": 0.88, "relaxed_force_constant_N_per_m": 258, "ligand's_intrinsic_charge_e": -0.26}, {"ligand": "Me", "count": 1, "distances_Å": {"Ge–C": 1.935}, "bond_order": 0.91, "relaxed_force_constant_N_per_m": 272, "ligand's_intrinsic_charge_e": -0.24}, {"ligand": "OEt", "count": 1, "distances_Å": {"Ge–O": 1.792}, "bond_order": 0.75, "relaxed_force_constant_N_per_m": 350, "ligand's_intrinsic_charge_e": -0.46}], "angles_degrees": {"C–Ge–C": [111, 113], "C–Ge–O": [103, 108]}, "centre's_charge_e": {"intrinsic": 1.22, "Bader": 1.82}, "dipole_moment_D": 1.49, "highest_filled_level_eV": -7.17, "orbital_gap_eV": 6.88, "zero_point_energy_kJ_per_mol": 472.5, "entropy_at_298_K_J_per_mol_K": 449, "strongest_harmonic_infrared_bands_[cm⁻¹,km/mol]": [[676, 61], [837, 165], [1112, 65], [1147, 142], [2969, 56]], "atoms_Å": "Ge 0.000 0.000 0.000; C -0.677 -1.006 1.523; H -1.300 -1.832 1.178; H 0.143 -1.418 2.112; H -1.278 -0.358 2.162; C 1.200 -1.086 -1.081; H 2.002 -1.504 -0.472; H 1.640 -0.481 -1.873; H 0.652 -1.912 -1.537; C -1.413 0.811 -1.044; H -2.018 1.458 -0.409; H -0.984 1.411 -1.846; H -2.056 0.046 -1.481; C 2.638 2.533 1.811; C 2.041 1.200 1.427; O 0.914 1.413 0.614; H 2.936 3.087 0.919; H 1.908 3.134 2.356; H 3.517 2.395 2.444; H 2.796 0.598 0.901; H 1.768 0.645 2.337"}}, {"species": "GeHMe3", "name": "trimethylgermane", "formula": "C3H10Ge", "spin": "singlet", "starts_relaxed": {"by the learned potential": 16, "by DFT, until clearly higher": 1}, "in_PBE0-D3(BJ)": {"bonds_to_the_centre": [{"ligand": "H", "count": 1, "distances_Å": {"Ge–H": 1.539}, "bond_order": 0.93, "relaxed_force_constant_N_per_m": 255, "ligand's_intrinsic_charge_e": -0.12}, {"ligand": "Me", "count": 3, "distances_Å": {"Ge–C": 1.95}, "bond_order": 0.93, "relaxed_force_constant_N_per_m": 259, "ligand's_intrinsic_charge_e": -0.25}], "angles_degrees": {"C–Ge–C": [110], "C–Ge–H": [109]}, "centre's_charge_e": {"intrinsic": 0.86, "Bader": 1.55}, "dipole_moment_D": 0.51, "highest_filled_level_eV": -8.25, "orbital_gap_eV": 8.06, "zero_point_energy_kJ_per_mol": 308.7, "entropy_at_298_K_J_per_mol_K": 348, "strongest_harmonic_infrared_bands_[cm⁻¹,km/mol]": [[601, 93], [845, 185], [863, 59], [2094, 179], [3147, 56]], "atoms_Å": "Ge 0.000 0.000 0.000; H 0.802 0.991 -0.862; C -1.352 0.980 1.007; H -0.884 1.719 1.659; H -1.932 0.293 1.624; H -2.035 1.498 0.332; C -0.859 -1.306 -1.164; H -1.434 -2.017 -0.569; H -0.113 -1.858 -1.738; H -1.536 -0.812 -1.862; C 1.216 -0.905 1.227; H 0.664 -1.613 1.847; H 1.983 -1.451 0.678; H 1.708 -0.184 1.881"}}, {"species": "MeCHO", "name": "acetaldehyde", "formula": "C2H4O", "smiles": "CC=O", "spin": "singlet"}], "run_times": ["search over shapes, conformers and spins, with the learned potential OrbMol-v2, 3 runs (7 to 21 atoms): 18 to 122 s each on 4 vCPUs (AMD EPYC).", "PBE0-D3(BJ) relaxations and vibrations, in the DFT code (21 atoms): 185 s on 8 vCPUs (AMD EPYC).", "single points in four functionals, with PBE0's charges and bond orders, in the DFT code, 2 runs (21 atoms): 89 to 112 s each on 8 vCPUs (AMD EPYC).", "PBE0-D3(BJ) relaxations and vibrations, in the DFT code, 2 runs (7 to 14 atoms): 23 to 91 s each on 4 vCPUs (AMD EPYC).", "single points in four functionals, with PBE0's charges and bond orders, in the DFT code, 2 runs (7 to 14 atoms): 18 to 69 s each on 4 vCPUs (AMD EPYC).", "CCSD(T) in a triple-zeta basis, and MP2 in a quadruple-zeta one, in the DFT code, 3 runs (14 to 21 atoms): 48 to 521 s each on 16 vCPUs (AMD EPYC).", "CCSD(T) in a triple-zeta basis, and MP2 in a quadruple-zeta one, in the DFT code (7 atoms): 10 s on 4 vCPUs (AMD EPYC).", "search for the saddle point, with the learned potential OrbMol-v2 (21 atoms): 353 s on 4 vCPUs (AMD EPYC).", "PBE0-D3(BJ) saddle search and vibrations, in the DFT code (21 atoms): 102 s on 8 vCPUs (AMD EPYC)."]}